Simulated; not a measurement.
{"series": "Loss of X from Ta(O)X3 as a radical, in the gas", "what_changes": "the ligand X", "about": "These values are gathered from the members' own records, and the series may have further members that aren't given here. A pair of members is compared in the methods that have both. The methods disagree on it if two put it in opposite orders, each by more than any stated margin, and it's otherwise too close to tell if one is within that margin. Signs are counted likewise. A percentage is null where the mean size is within the margin. Agreement between methods doesn't show that they're right.", "quantities": [{"quantity": "the reaction's enthalpy at 298 K, in kJ/mol", "methods_and_checks": ["Single points, in Gaussian bases, on PBE0-D3(BJ) structures, with shared vibrational and spin–orbit terms. CCSD(T) is in a triple-zeta basis, with MP2's correction to quadruple zeta. A member may never have been made. The check that follows covers only the members that are marked as within it. On 30 measured transition metals' bond enthalpies (nearly all to F, Cl or methyl, and none of them to Zr or Hf), ωB97M-V is off by a mean of 18 kJ/mol (4.8%), and passes the marks that were set beforehand."], "members": [{"member": "Ta(O)Me3 (X = Me)", "note": "It's within the check.", "ωB97M-V": 341.2, "PBE0-D3(BJ)": 332.5, "r²SCAN-D4": 321.9, "ωB97M(2)": 342.2, "CCSD(T)": 336.3}, {"member": "Ta(O)Et3 (X = Et)", "note": "It's within the check.", "ωB97M-V": 310.6, "PBE0-D3(BJ)": 299.3, "r²SCAN-D4": 286.4, "ωB97M(2)": 312.8, "CCSD(T)": 309.3}, {"member": "TaOF3 (X = F)", "note": "It's within the check.", "ωB97M-V": 626.2, "PBE0-D3(BJ)": 615.8, "r²SCAN-D4": 632.0, "ωB97M(2)": 623.9, "CCSD(T)": 629.4}, {"member": "TaOCl3 (X = Cl)", "note": "It's within the check.", "ωB97M-V": 466.8, "PBE0-D3(BJ)": 468.7, "r²SCAN-D4": 477.0, "ωB97M(2)": 470.1, "CCSD(T)": 464.7}, {"member": "TaO(NH2)3 (X = NH2, amido)", "note": "In PBE0-D3(BJ), TaO(NH2)3 keeps 1 stray imaginary mode, of up to 79i cm⁻¹, which pushing the atoms that way didn't remove.", "ωB97M-V": 428.2, "PBE0-D3(BJ)": 418.4, "r²SCAN-D4": 412.6, "ωB97M(2)": 430.9, "CCSD(T)": 424.1}, {"member": "TaO(NMe2)3 (X = NMe2, dimethylamido)", "ωB97M-V": 379.1, "PBE0-D3(BJ)": 367.5, "r²SCAN-D4": 356.2, "ωB97M(2)": 387.3, "CCSD(T)": 383.3}, {"member": "TaO(NEtMe)3 (X = NEtMe, ethylmethylamido)", "ωB97M-V": 380.1, "PBE0-D3(BJ)": 368.9, "r²SCAN-D4": 355.1, "ωB97M(2)": 388.1, "CCSD(T)": 385.4}, {"member": "TaO(NEt2)3 (X = NEt2, diethylamido)", "ωB97M-V": 382.3, "PBE0-D3(BJ)": 370.0, "r²SCAN-D4": 355.6, "ωB97M(2)": 390.9}, {"member": "TaO(OH)3 (X = OH, hydroxo)", "ωB97M-V": 527.0, "PBE0-D3(BJ)": 517.3, "r²SCAN-D4": 523.0, "ωB97M(2)": 528.9, "CCSD(T)": 529.6}, {"member": "TaO(OMe)3 (X = OMe, methoxo)", "ωB97M-V": 471.0, "PBE0-D3(BJ)": 458.0, "r²SCAN-D4": 459.4, "ωB97M(2)": 478.1, "CCSD(T)": 483.5}, {"member": "TaO(OEt)3 (X = OEt, ethoxo)", "ωB97M-V": 471.1, "PBE0-D3(BJ)": 458.0, "r²SCAN-D4": 457.8, "ωB97M(2)": 478.7, "CCSD(T)": 485.3}, {"member": "TaO(OiPr)3 (X = OiPr, isopropoxo)", "ωB97M-V": 488.7, "PBE0-D3(BJ)": 474.8, "r²SCAN-D4": 474.7, "ωB97M(2)": 494.8, "CCSD(T)": 500.2}], "agreement": {"margin": 4.0, "all methods": {"on_each_member's_sign": {"agree": 12, "disagree": 0}, "on_each_pair's_order": {"agree": 59, "disagree": 2, "too_close_to_tell": 5}}, "PBE0-D3(BJ) against ωB97M-V": {"on_each_member's_sign": {"agree": 12, "disagree": 0}, "on_each_pair's_order": {"agree": 60, "disagree": 2, "too_close_to_tell": 4}, "mean_difference": -10.3, "mean_absolute_difference_as_percent_of_the_mean_size": 2.4, "mean_absolute_difference_in_changes_between_members_as_percent_of_their_mean_size": 3.8}, "r²SCAN-D4 against ωB97M-V": {"on_each_member's_sign": {"agree": 12, "disagree": 0}, "on_each_pair's_order": {"agree": 59, "disagree": 2, "too_close_to_tell": 5}, "mean_difference": -13.4, "mean_absolute_difference_as_percent_of_the_mean_size": 3.7, "mean_absolute_difference_in_changes_between_members_as_percent_of_their_mean_size": 13.5}, "ωB97M(2) against ωB97M-V": {"on_each_member's_sign": {"agree": 12, "disagree": 0}, "on_each_pair's_order": {"agree": 62, "disagree": 0, "too_close_to_tell": 4}, "mean_difference": 4.53, "mean_absolute_difference_as_percent_of_the_mean_size": 1.1, "mean_absolute_difference_in_changes_between_members_as_percent_of_their_mean_size": 4.1}, "CCSD(T) against ωB97M-V": {"on_each_member's_sign": {"agree": 11, "disagree": 0}, "on_each_pair's_order": {"agree": 53, "disagree": 0, "too_close_to_tell": 2}, "mean_difference": 3.74, "mean_absolute_difference_as_percent_of_the_mean_size": 1.3, "mean_absolute_difference_in_changes_between_members_as_percent_of_their_mean_size": 7.6}}}, {"quantity": "the length of the bond that breaks, in Å", "methods_and_checks": ["Relaxed in PBE0-D3(BJ), in the DFT code. On 33 measured gas-phase bond lengths, PBE0-D3(BJ) is off by a mean of 0.009 Å (0.5%), and passes the marks that were set beforehand."], "members": [{"member": "Ta(O)Me3 (X = Me)", "PBE0-D3(BJ)": 2.144}, {"member": "Ta(O)Et3 (X = Et)", "PBE0-D3(BJ)": 2.151}, {"member": "TaOF3 (X = F)", "PBE0-D3(BJ)": 1.859}, {"member": "TaOCl3 (X = Cl)", "PBE0-D3(BJ)": 2.271}, {"member": "TaO(NH2)3 (X = NH2, amido)", "PBE0-D3(BJ)": 1.983}, {"member": "TaO(NMe2)3 (X = NMe2, dimethylamido)", "PBE0-D3(BJ)": 1.986}, {"member": "TaO(NEtMe)3 (X = NEtMe, ethylmethylamido)", "PBE0-D3(BJ)": 1.987}, {"member": "TaO(NEt2)3 (X = NEt2, diethylamido)", "PBE0-D3(BJ)": 1.994}, {"member": "TaO(OH)3 (X = OH, hydroxo)", "PBE0-D3(BJ)": 1.901}, {"member": "TaO(OMe)3 (X = OMe, methoxo)", "PBE0-D3(BJ)": 1.887}, {"member": "TaO(OEt)3 (X = OEt, ethoxo)", "PBE0-D3(BJ)": 1.888}, {"member": "TaO(OiPr)3 (X = OiPr, isopropoxo)", "PBE0-D3(BJ)": 1.889}]}]}